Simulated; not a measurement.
{"formula": "GaAs", "space_group": "F-43m", "property": "a first look at the mean thermal expansion and, from orthorhombic up, each axis's", "method": {"name": "quasi-harmonic phonons in a learned potential, starting from the crystal as relaxed in r²SCAN", "program": "the learned potential PET-MAD", "settings": {"potential": "PET-MAD"}, "run_in": "PET-MAD", "by_quantity": ["bulk modulus: PET-MAD, Reuss's bound at 300 K, on a structure that the potential relaxed and DFT didn't", "Grüneisen parameter, linear thermal expansion: PET-MAD, quasi-harmonic to first order, on a structure that the potential relaxed and DFT didn't, at 300 K", "heat capacity: PET-MAD, quasi-harmonic to first order, at constant pressure, on a structure that the potential relaxed and DFT didn't, at 300 K", "mean linear thermal expansion: PET-MAD, quasi-harmonic to first order, on a structure that the potential relaxed and DFT didn't"], "in_general": "The potential, not DFT, relaxes the crystal, whose phonons are calculated with it pulled and pushed. Grüneisen's relation gives the expansion, at the volume of 0 K. A potential's phonons can change erratically with strain. Which axis expands most is often wrong. The potential gives the forces and stresses. Our own scripts relax the crystal and take its compliance and force constants by finite differences, phonopy interpolates those, and the scripts sum over the modes.", "caveats": ["This first-order formula was chosen here over the full quasi-harmonic one because it matched measured expansions better, and this crystal may have been among those compared."]}, "values": {"mean_linear_thermal_expansion_at_300_K_by_a_learned_potential_in_10⁻⁶/K": 7.1, "mean_linear_thermal_expansion_from_300_to_1000_K_by_a_learned_potential_in_10⁻⁶/K": 7.7, "mean_Grüneisen_parameter_at_300_K_by_a_learned_potential": 0.78, "thermal_pressure_coefficient_at_300_K_by_a_learned_potential_in_MPa/K": 1.32, "Reuss_bulk_modulus_at_300_K_by_a_learned_potential_in_GPa": "61.1 (and 62.9 at 0 K without vibrations)", "heat_capacity_at_constant_pressure_at_300_K_by_a_learned_potential_in_J/(K·mol_of_atoms)": 23.4, "thermal_expansion_along_a_at_300_K_by_a_learned_potential_in_10⁻⁶/K": 7.1, "thermal_expansion_along_b_at_300_K_by_a_learned_potential_in_10⁻⁶/K": 7.1, "thermal_expansion_along_c_at_300_K_by_a_learned_potential_in_10⁻⁶/K": 7.1}, "structure": {"cell": {"a": 5.666}, "sites": [["Ga", "4a", 0, 0, 0], ["As", "4c", 0.25, 0.25, 0.25]], "relaxed_in": "r²SCAN", "starting_structure": "a measured one from the Crystallography Open Database"}, "notes_on_the_results": {"notes": ["Thermal expansion, quasi-harmonic to first order, in the learned potential PET-MAD, which learned r²SCAN. The potential itself relaxed the crystal, to 22.81 Å³ per atom, and every value here is for that structure, which DFT didn't relax. The phonons are on a dense mesh, with the crystal pulled and pushed a little. It leaves out electrons, spins, defects, melting and other changes of phase, and any anharmonicity beyond the modes' shift with strain.", "At 300 K the mean linear coefficient is 7.1 × 10⁻⁶/K. The mean coefficient is 3.3 at 100 K, 6.3 at 200 K, 7.5 at 400 K, 7.6 at 500 K, 7.8 at 700 K, 7.8 at 1000 K and 7.9 at 1300 K, and averages 7.7 from 300 to 1000 K. The modes and the stiffness are kept as at 0 K, so a real crystal's coefficient usually rises further when hot.", "At 300 K the coefficient is the mean Grüneisen parameter, 0.78, times the heat capacity, 1.69 J/(K cm³), over three times the bulk modulus, 62.0 GPa by Reuss's bound, all at the volume that zero-point motion gives at 0 K. The first two multiply to the thermal pressure coefficient, by which the pressure rises at fixed volume: 1.32 MPa/K.", "The lowest third of the modes, at 80 cm⁻¹ on average and with 56% of their kinetic energy on Ga, have a Grüneisen parameter of −0.16, and add −0.5 × 10⁻⁶/K to the mean coefficient. For the middle third (194 cm⁻¹, 51% on As) those are 1.20 and 3.6, and for the highest (249 cm⁻¹, 55% on As) 1.39 and 4.0.", "Zero-point motion changes the static crystal's volume by +0.40%, and warming to 300 K by a further +0.38%. That takes the bulk modulus from the static crystal's 62.9 GPa to 61.1. The heat capacity at 300 K is 23.3 J/(K·mol of atoms) at constant volume, and 23.4 at constant pressure."]}, "run_times": {"this_calculation": ["The learned potential PET-MAD, relaxation (2 atoms): 13 s on 4 vCPUs (AMD EPYC).", "The learned potential PET-MAD, relaxation, and quasi-harmonic phonons in supercells (2-atom unit cell): 25 s on 4 vCPUs (AMD EPYC).", "Together these used 2.5 vCPU-minutes."]}}